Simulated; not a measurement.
{"formula": "Ba2Au3Zn6", "space_group": "P-62m", "property": "orbital make-up of the electronic states", "method": {"name": "r²SCAN, with Löwdin's projections of the states", "program": "our DFT code", "known_error": "In our tests on 61 crystals, our DFT code and VASP agreed within 0.05 eV on a centre and 1 point on a share nine times in ten, but another choice of orbitals often changes a share by 10 to 60% of itself, and typically moves a centre by 0.1 eV, or by 0.3 for an early metal's d and 0.7 for a metal's p."}, "notes": ["Our DFT code projects the states on free atoms' orbitals, made orthogonal by Löwdin's method, and our own script averages over energy, so counts and shares are approximate.", "A shell's centre is the mean energy of the middle 80% of its filled states, over all its element's atoms, and its marks are the means around their 10% and 90% points. Its count includes its share of the bonds, so a formally empty shell has one too.", "In our tests against measurement (in arXiv:1505.05245 and arXiv:2007.11150), r²SCAN put the d states of Zn and Cd 1.6 to 3.2 eV too high.", "Energies are from the Fermi level, and states are counted down to −12 eV, or −17 for Ba 5p and Zn 3d. A shell may have gaps between its marks, so its centre is a mean and needn't be a level. Weight in a distant band can pull a mark far out, and the centre too.", "Densities of states are of both spins, and are converged to about 5%, except beside narrow peaks and in dips. Those at the Fermi level are averaged over about 0.1 eV, so beside a steep edge they take in its tail.", "The empty d shell of Ba is projected on for the shares, and not for the counts.", "The d shell of Ba is wide enough to take in part of the neighbours' states, so its weight at the Fermi level can be too high.", "These states are calculated without spin–orbit coupling, which would split Au 5d and Ba 5p."], "caution": "Some of these results are doubtful; see the notes after them.", "values": {"filled_shells": {"Ba 5p": {"electrons_per_atom": 6.0, "centre_eV": -13.71, "lower_mark_eV": -13.9, "upper_mark_eV": -13.2}, "Au 5d": {"electrons_per_atom": 9.8, "centre_eV": -4.89, "lower_mark_eV": -5.9, "upper_mark_eV": -4.2}, "Zn 3d": {"electrons_per_atom": 10.0, "centre_eV": -7.52, "lower_mark_eV": -7.9, "upper_mark_eV": -7.0}}, "states_at_the_fermi_level_per_eV_per_atom": 0.47, "mean_states_per_eV_per_atom_in_ranges_from_the_fermi_level": {"−1.5 to 0 eV": 0.33, "−0.3 to 0 eV": 0.46, "0 to 0.3 eV": 0.51, "0 to 1.5 eV": 0.5}, "shares_at_the_fermi_level_percent": {"Ba 5d": 28, "Au 5d": 3, "Zn 3d": 1, "the rest": 68}, "states_at_the_fermi_level_per_eV_per_atom_of_its_element": {"Ba 5d": 0.73, "Au 5d": 0.055, "Zn 3d": 0.005}}, "structure": {"cell": {"a": 8.05, "c": 4.342}, "sites": [["Ba", "2c", "1/3", "2/3", 0], ["Au", "3g", 0.3727, 0, 0.5], ["Zn", "3f", 0.1815, 0, 0], ["Zn", "3g", 0.7199, 0, 0.5]], "relaxed_in": "r²SCAN", "starting_structure": "a calculated one from the Alexandria database"}, "ground_state": {"method": "r²SCAN", "program": "our DFT code", "energy_above_hull_meV_per_atom": 85, "magnetic_order": "none"}, "notes_on_the_results": {"notes": ["Within 1.5 eV of the Fermi level the density of states, per eV and atom and averaged over about 0.1 eV, is highest (0.62) at +0.60 eV. Within 1.5 eV of the Fermi level it is lowest (0.24) at −1.10 eV.", "The rest of the states lies in shells that aren't named, such as most elements' outer s, or in no orbital, as between the atoms. At the Fermi level it is so large that the named shells are a poor description. Most metals' empty p shells aren't projected on, so their neighbours' counts and shares take in part of that weight."]}, "run_times": {"this_property": ["Our DFT code, r²SCAN single point with density of states, 2 runs (11 atoms, 200 k-points, 1,500-point k-mesh for the density of states): 33 to 34 s each on 16 vCPUs (AMD EPYC).", "Of these, the runs added for the analysis of the shells (methods run: r²SCAN) used 8.8 vCPU-minutes.", "Of these, the runs added for the analysis of the Fermi level (methods run: r²SCAN) used 9.1 vCPU-minutes.", "A calculation may also rest on runs that weren't added for it."]}}